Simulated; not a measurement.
{"formula": "Co2ZnGa", "space_group": "P4/mmm", "property": "Bader charges", "method": {"name": "r²SCAN, with Bader's analysis of the density", "program": "our DFT code", "known_error": "In our tests on over 100 crystals, our DFT code's and VASP's mean charges of an element differed by 0.01 e in the median, and by about 0.3 e at most, in perchlorates, where our DFT code's match a calculation with all the electrons."}, "notes": ["A Bader charge is not an oxidation state: in a salt it's usually smaller, and in an alloy it also counts how the atoms share the space.", "Our own script averages the atoms' charges, and gives any maximum of the density on a bond between two like atoms of a non-metal or metalloid to those atoms.", "Electrons between the atoms, as in an electride, count as an atom's unless the density has a maximum there.", "The remaining notes are on the crystal's structure and ground state.", "r²SCAN puts the magnetic metals Cr, Fe and Co too low in energy beside many of their compounds, so one that has been made can seem unstable, most of all where that element is among its competing phases.", "r²SCAN can give a metal moments that are too large, or that the real one lacks, and can choose the wrong order."], "structure": {"cell": {"a": 3.966, "c": 2.992}, "sites": [["Co", "2e", 0, 0.5, 0.5], ["Zn", "1a", 0, 0, 0], ["Ga", "1c", 0.5, 0.5, 0]], "relaxed_in": "r²SCAN", "starting_structure": "a calculated one from the Open Quantum Materials Database"}, "values": {"mean_charges_e": {"Co": -0.2, "Zn": 0.18, "Ga": 0.22}, "mean_basin_volumes_Å3": {"Co": 12.0, "Zn": 11.1, "Ga": 12.0}}, "ground_state": {"method": "r²SCAN", "program": "our DFT code", "energy_above_hull_meV_per_atom": 57, "magnetic_order": "antiferromagnetic"}, "notes_on_the_results": {"notes": ["The remaining notes are on the crystal's structure and ground state.", "Another structure of this formula, one from the Materials Project in space group I4/mmm, lies 8 meV per atom below the crystal."]}, "run_times": {"this_property": ["Our DFT code, r²SCAN single point with Bader charges (4 atoms, 4,608 k-points, spin-polarised): 70 s on 16 vCPUs (Intel Xeon)."]}}